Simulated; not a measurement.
{"formula": "Na4Al3Si3O12Cl", "space_group": "P-43n", "property": "spin–orbit splittings at the band edges", "method": {"name": "r²SCAN with spin–orbit coupling", "program": "dft", "known_error": "In our tests on 11 semiconductors with no atom heavier than tellurium, r²SCAN's split-off energies were typically 5% under the measured ones (in Carrier and Wei, arXiv:cond-mat/0403409), while its gaps are usually too narrow, and its spin splittings have had only one test against measurement (Sakano et al., arXiv:1205.3005)."}, "notes": ["The bands, and so the gap, were made self-consistent with spin–orbit coupling, with no atom moved.", "The remaining notes are on the crystal's structure and ground state.", "The gap in r²SCAN is typically 20 to 30% too narrow, by our tests."], "caution": "The crystal's structure or ground state is in some doubt; see the notes after the results.", "values": {"r²SCAN_gap_without_the_coupling_eV": 5.41, "r²SCAN_gap_with_the_coupling_eV": 5.41, "valence_top_at": "Γ", "conduction_bottom_at": "Γ", "valence_spin_splitting_meV": 0, "conduction_spin_splitting_meV": 0, "conduction_spin_splitting_coefficient_α_eV_Å": "under 0.05"}, "structure": {"cell": {"a": 8.867}, "sites": [["Na", "8e", 0.1771, 0.1771, 0.1771], ["Al", "6c", 0.25, 0.5, 0], ["Si", "6d", 0.25, 0, 0.5], ["O", "24i", 0.0641, 0.3612, 0.649], ["Cl", "2a", 0, 0, 0]], "relaxed_in": "r²SCAN", "starting_structure": "a measured one from the Crystallography Open Database"}, "ground_state": {"method": "r²SCAN", "program": "dft", "energy_above_hull_meV_per_atom": 0, "magnetic_order": "none"}, "notes_on_the_results": {"notes": ["Without the coupling, the valence edge at Γ is a threefold level. With it, the second pair of levels there lies under 1 meV lower than the first, and the third 13 meV lower. The closest fit to one threefold level has a split-off energy of 13 meV. That doesn't count as a value, since without the coupling another level lies only 100 meV beyond it, and may be among those pairs.", "Without the coupling, the conduction edge isn't a threefold level that lies clear of the other bands, so it gets no split-off energy.", "Spins at the valence edge: the band's two branches lie within 1 meV of each other. At Γ the level is fourfold, or nearly, so no one linear coefficient describes it.", "Spins at the conduction edge: the band's two branches lie within 1 meV of each other. Near Γ they have no splitting that is linear in k, or one with a coefficient under 0.05 eV Å.", "The remaining notes are on the crystal's structure and ground state.", "Learned potentials relaxed some other structures of this formula and put them higher, and DFT didn't calculate them, so one may still be lower."]}, "run_times": {"this_property": ["r²SCAN+SOC single point with band energies (46 atoms, 3×3×3 k-mesh, with a search for the band edges over many further k-points): 2.1 min on 16 vCPUs (AMD EPYC)."]}}